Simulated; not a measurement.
{"formula": "CsCrSnCl6", "space_group": "P312", "property": "effective masses", "method": {"name": "r²SCAN+U+rVV10 without spin–orbit coupling or phonons, as the bare bands' conductivity masses, averaged over each edge's carriers at 300 K", "program": "The DFT code and BoltzTraP2 26.3.1"}, "notes": ["A carrier's mass is the harmonic mean over directions.", "The distance to the next band is the least at one k-point, among the states within 0.1 eV of the edge.", "The masses are averaged over magnetic domains.", "The moments are held in their order, which a real crystal may have lost at 300 K. Another order, even of nearly the same energy, can halve or double a heavy mass.", "Values are capped at 50 mₑ. A heavier mass is only rough, and the interpolation's noise can make it far too light.", "These masses can depend strongly on the U, and with the same U two codes differed by a quarter in one of our tests. Real carriers in such a crystal may hop as small polarons, which are left out.", "The remaining notes are on the crystal's structure and ground state.", "In our tests on five chlorides and bromides, the gap in r²SCAN with a U was up to 1.5 eV too narrow.", "r²SCAN+U+rVV10 can choose the wrong magnetic order, or give one to a crystal that really has none."], "caution": "Some of these results are doubtful; see the notes after them.", "structure": {"cell": {"a": 6.844, "c": 7.421}, "sites": [["Cs", "1a", 0, 0, 0], ["Cr", "1d", "1/3", "2/3", 0.5], ["Sn", "1f", "2/3", "1/3", 0.5], ["Cl", "6l", 0.0507, 0.3903, 0.3124]], "relaxed_in": "r²SCAN+U+rVV10 (U = 1 eV on Cr)", "starting_structure": "a calculated one from the Alexandria database"}, "values": {"electron_mass_mₑ": 23, "electron_masses_by_direction_mₑ": {"in the ab plane": 23, "along c": 22}, "electron_density_of_states_mass_mₑ": 11, "effective_density_of_conduction_states_at_300_K_per_cm3": 8.8e+20, "distance_to_the_next_conduction_band_of_its_spin_eV": 0.01, "hole_mass_mₑ": "over 50", "hole_masses_by_direction_mₑ": {"in the ab plane": "over 50", "along c": "over 50"}, "hole_density_of_states_mass_mₑ": 20, "effective_density_of_valence_states_at_300_K_per_cm3": 2.2e+21, "distance_to_the_next_valence_band_of_its_spin_eV": 0.06}, "ground_state": {"method": "r²SCAN+U+rVV10", "program": "dft", "energy_above_hull_meV_per_atom": 82, "magnetic_order": "antiferromagnetic"}, "notes_on_the_results": {"notes": ["Holes: 53 mₑ in the ab plane and 480 along c, with a harmonic mean of 75. Their density-of-states mass, with all bands and valleys, is 19.9 mₑ. At the edge's own wavevector, the next band of its spin lies 0.09 eV lower. Among the states within 0.1 eV of the edge, that vertical distance falls to about 0.06 eV.", "The magnetic cell is twice as large as the crystal's primitive cell. That folds the bands, so the next band can be the same one, brought from another wavevector."], "on_the_method": {"known_error": "We have no test on magnets or on bands as narrow as its electrons' and holes', whose masses depend strongly on the functional and the U, and whose real carriers often hop as small polarons."}}, "run_times": {"this_property": ["r²SCAN+U+rVV10 single point with band energies, 5 runs (18 atoms, 96 k-points, spin-polarised): from 35 s (bands at 1 k-point) to 3.8 min (bands at 156 k-points) on 16 vCPUs (Intel Xeon), summing to 11 min.", "BoltzTraP2, band interpolation and Boltzmann transport (18 atoms, 8 bands, 153 irreducible k-points): 2 s on 4 vCPUs (AMD EPYC).", "Together these used 2.8 vCPU-hours."]}}